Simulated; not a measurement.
{"formula": "BaAl2", "space_group": "C2/m", "property": "electric field gradients and quadrupole couplings", "method": {"name": "r²SCAN", "program": "dft", "known_error": "In our tests on 74 crystals, 83 quadrupole couplings of various elements lay typically 10% from the measured ones, and within 25% four times in five, though small ones can be far off."}, "notes": ["The gradients are for atoms at rest. Vzz is the tensor's principal value of largest size. A coupling is the size of eQVzz/h, for the isotope's tabulated quadrupole moment Q (Stone, IAEA, INDC(NDS)-0833, 2021). A site's number counts its element's sites in the structure's order."], "caution": "Some of these results are doubtful; see the notes after them.", "values": {"sites": {"Ba": {"Vzz_1e21_V_per_m2": 9.33, "asymmetry": 0.07, "isotope": "137Ba", "quadrupole_coupling_size_MHz": 53.2, "highest_NQR_line_MHz": 26.6}, "Al1": {"Vzz_1e21_V_per_m2": -1.66, "asymmetry": 0.45, "Vzz_axis": "at 41° to its shortest bond (to Al)", "isotope": "27Al", "quadrupole_coupling_size_MHz": 5.9, "highest_NQR_line_MHz": 1.71}, "Al2": {"Vzz_1e21_V_per_m2": 0.92, "asymmetry": 0.6, "Vzz_axis": "at 69° to its shortest bond (to Al)", "isotope": "27Al", "quadrupole_coupling_size_MHz": 3.27, "highest_NQR_line_MHz": 0.924}}}, "structure": {"cell": {"a": 12.157, "b": 4.435, "c": 8.072, "beta": 126.55}, "sites": [["Ba", "4i", 0.0659, 0, 0.3439], ["Al", "4i", 0.2805, 0, 0.1598], ["Al", "4i", 0.3669, 0, 0.9235]], "relaxed_in": "r²SCAN", "starting_structure": "a calculated one from the Alexandria database"}, "ground_state": {"method": "r²SCAN", "program": "dft", "energy_above_hull_meV_per_atom": 8, "magnetic_order": "none"}, "notes_on_the_results": {"notes": ["By Löwdin's projections, Al1's p orbital along the axis of Vzz holds 0.77 electrons, and the two across it 0.69 each on average; Al2's p orbital along the axis of Vzz holds 0.76 electrons, and the two across it 0.75 each on average. These counts move charge from anions to cations, so they compare only between sites with like neighbours, and to about 0.03 electron. In our tests an imbalance of under 0.2 electron followed the gradient poorly.", "At Ba, a coarser mesh of k-points may change the gradient by up to a quarter, or by 0.04 × 10²¹ V/m² where it is small."]}, "run_times": {"this_property": ["r²SCAN single point with electric field gradients, 2 runs (6 atoms): 11 s (1,080 k-points) and 23 s (2,400 k-points) on 16 vCPUs (Intel Xeon).", "r²SCAN single point (6 atoms, 480 k-points): 28 s on 4 vCPUs (Intel Xeon).", "Together these used 11 vCPU-minutes."]}}